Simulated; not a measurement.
{"material": "HfO2 with Y on 12.5% of the cation sites and Nb on 12.5% of the cation sites, stress-free", "series": ["Fluorite oxides with 4 Y on cation sites and 4 Nb on cation sites, in a cell of 32 formula units, stress-free: the host changes", "HfO2 with 4 X on cation sites and 4 Nb on cation sites, in a cell of 32 formula units, stress-free: the element X changes", "HfO2 with n Y on cation sites and n Nb on cation sites, in a cell of 32 formula units, stress-free: the number n changes"], "method": "Plane-wave PAW DFT in our DFT code, with static nuclei, in a neutral periodic cell of 32 formula units, Hf24Y4Nb4O64. Structures were searched with the learned potential PET-MAD, which also proposed the steps, and relaxed on r²SCAN+rVV10's forces at the k-point (¼, ¼, ¼). Values in r²SCAN, PBEsol and LDA are each relaxed again in that functional, on its own lattice, and HSE06's are single points on the r²SCAN+rVV10 structures. Energies, gaps and charges are taken on four k-points that include Γ, after a search for lower electronic states, which also tries spin in the main method, and in the others if the gap is narrow. A gap is between the last filled and the first empty level there, a defect's included. The smooth cutoff is centred at 570 eV, or 510 eV in HSE06. The cell's edges are free and its angles held. The polar phase's long axis is a, its polar and spacer layers alternate along b, and its polar axis is c. Space groups are those of the pure oxides. The starting state was tested for a plateau by relaxing its atoms further, towards 0.001 eV/Å, and then its cell if they moved, and any fall of over 0.5 meV per formula unit was kept. The reversed states and any minimum on a route weren't tested so. The cations are in one fixed quasi-random arrangement. Coordinations are Hoppe's effective ones, with their weighted bond lengths. The dopants' and vacancies' sites aren't searched again in the reversed state, so it can differ in energy. Uniform reversal is a climbing elastic band on which the rows of anions along c are held in step, as is the ions' net shift along a and b. The atoms are otherwise free. A barrier is its top over the starting state. That top wasn't tested for a second unstable direction, so a lower way may lie beside it. The polarisation is half the charge that a reversal moves along c, by Berry phases. Those phases, and the images' and the reversed state's energies, are at (¼, ¼, ¼). The steepest slope is the field along c at which the band's own path would run downhill throughout. Nothing is relaxed in a field, so it only estimates the intrinsic coercive field. Real films switch by nuclei and moving walls, at lower fields. The free path holds no atoms, and its barrier depends on the cell's size. It was searched with PET-MAD, on which its way between the saddles rests. The other methods have only the saddle that is highest in the main one.", "known_errors": ["The checks against measurements give mean differences, for r²SCAN+rVV10 unless another method is named. Our marks were set beforehand. A value's is in brackets, and changes between compositions or stresses have to be within 50% of their size, with 80% going the right way.", "The polarisation by the tetragonal route, against spontaneous ones inferred from Y-doped HfO2 films: 12% off on 3 values (mark 20%). This met our marks.", "That polarisation, against √3 times the remanent one of (111) HfO2 films with Ce, Y or Zr: 2.1 times as large on 5 values (mark 20%); the changes are 46% off; 2 of 2 go the right way. This missed our marks. A remanent value counts only the part of a film that is polar and switches.", "The steepest slope of a uniform reversal's energy against its polarisation, on the route where it's least, against the coercive fields along c of (111) HfO2 films with Ce, Y or Zr: 7.7 times as large on 5 values (mark 50%). This missed our marks. Films switch by nuclei and moving walls.", "Barriers have no measured values. Other dopants weren't checked, nor the effects of vacancies or strain.", "VASP's r²SCAN+rVV10 differs by 4% on 22 barriers (of 74 meV per formula unit on average).", "In undoped crystals, on 24 barriers (of 106 meV per formula unit on average), the differences from the RPA are 5% for r²SCAN+rVV10, 7% for r²SCAN, 5% for PBEsol, 9% for LDA and 12% for HSE06.", "The free path is searched twice, the second time harder, and the lower sound one is kept. ", "Our DFT code warns that the Berry phases' mesh is coarse, but 2×2×4 k-points changed 15 polarisations by 0.3% at most.", "Another quasi-random arrangement of the dopants changed 48 uniform barriers by 11% on average, and 37 meV per formula unit at most."], "starting_state": {"r²SCAN+rVV10": {"a_b_c_A": [5.251, 5.041, 5.07], "volume_per_cation_site_A3": 33.55, "by_element": {"Y": {"coordination": 6.7, "bond_A": 2.254, "bader_charge_e": 2.25}, "Hf": {"coordination": 6.7, "bond_A": 2.132, "bader_charge_e": 2.73}, "Nb": {"coordination": 6.3, "bond_A": 2.037, "bader_charge_e": 2.88}, "O": {"coordination": 3.3, "bond_A": 2.126, "bader_charge_e": -1.34}}, "mean_anion_shifts_from_fluorite_A": {"tetragonal_along_a": 0.355, "polar_along_c": 0.285, "antipolar_along_c": 0.28}}, "gap_eV": {"r²SCAN+rVV10": 3.45, "HSE06": 4.54}}, "uniform_reversal": {"by the tetragonal structure": {"motion": "The threefold oxygens go back through their fluorite sites, and the same layers end polar.", "barrier_meV_per_formula_unit": {"r²SCAN+rVV10": 50.0, "r²SCAN": 46.8, "PBEsol": 48.4, "LDA": 49.5, "HSE06": 43.6}, "polarisation_uC_per_cm2": {"r²SCAN+rVV10": 53.6, "r²SCAN": 50.9, "PBEsol": 53.9, "LDA": 56.5}, "steepest_slope_as_a_field_there_and_back_MV_per_cm": {"r²SCAN+rVV10": [10.9, 13.1], "r²SCAN": [9.7, 12.2], "PBEsol": [10.8, 13.3], "LDA": [11.9, 13.6]}, "reversed_state's_energy_meV_per_formula_unit": {"r²SCAN+rVV10": -3.2, "r²SCAN": -3.2, "PBEsol": -2.7, "LDA": -2.7}, "r²SCAN+rVV10": {"band": "It began as a straight one by the undistorted tetragonal structure, since a band by way of the relaxed tetragonal minimum was higher.", "anions'_mean_travel_against_the_cations_A": 0.569, "effective_charge_of_an_anion_over_that_travel_e": -1.97, "images": {"charge_switched_uC_per_cm2": [0.0, 7.2, 14.3, 22.6, 32.8, 42.6, 54.8, 65.8, 75.7, 85.6, 93.0, 100.0, 107.1], "energy_meV_per_formula_unit": [0.0, 6.6, 21.6, 38.5, 46.5, 41.8, 35.6, 44.7, 50.1, 40.3, 21.4, 4.1, -3.2], "largest_force_left_eV_per_A": 0.04}}, "top": {"r²SCAN+rVV10": {"a_b_c_A": [5.235, 5.079, 5.072], "volume_per_cation_site_A3": 33.72, "by_element": {"Y": {"coordination": 7.0, "bond_A": 2.278, "bader_charge_e": 2.26}, "Hf": {"coordination": 6.4, "bond_A": 2.125, "bader_charge_e": 2.73}, "Nb": {"coordination": 5.1, "bond_A": 1.973, "bader_charge_e": 2.86}, "O": {"coordination": 3.0, "bond_A": 2.115, "bader_charge_e": -1.35}}, "mean_anion_shifts_from_fluorite_A": {"tetragonal_along_a": 0.3, "polar_along_c": -0.107, "antipolar_along_c": -0.083}}, "gap_eV": {"r²SCAN+rVV10": 3.6, "HSE06": 4.71}}}, "with the layers changing roles": {"motion": "The spacer layers turn polar as the polar ones turn into spacers. Halfway is the Pbcn structure, or the tetragonal one where the antipolar shift vanishes.", "barrier_meV_per_formula_unit": {"r²SCAN+rVV10": 70.5, "r²SCAN": 43.5, "PBEsol": 69.5, "HSE06": 28.9}, "HSE06_along_the_band": {"about": "The r²SCAN+rVV10 top is image 4, where the start is 0. HSE06 was run on each inner image whose r²SCAN+rVV10 energy over the start is positive and exceeds 80% of HSE06's at that top, and its highest counts as its top. Its own path wasn't relaxed.", "energy_by_image_meV_per_formula_unit": {"2": 18.4, "3": 28.9, "4": 24.6, "5": 3.5, "6": -14.7, "7": -3.7, "8": 11.3, "9": 20.1, "10": 14.2}}, "another_way": "In r²SCAN+rVV10 this band keeps an antipolar shift halfway, as the Pbcn structure does. A second band to the same state, begun by the tetragonal structure, has a barrier of 48.8 meV per formula unit. So this route's other values aren't for the lowest way to that state.", "polarisation_uC_per_cm2": {"r²SCAN+rVV10": 52.9, "r²SCAN": 50.1, "PBEsol": 53.2, "LDA": 56.1}, "steepest_slope_as_a_field_there_and_back_MV_per_cm": {"r²SCAN+rVV10": [12.1, 12.5], "r²SCAN": [8.7, 17.9], "PBEsol": [11.6, 12.8]}, "reversed_state's_energy_meV_per_formula_unit": {"r²SCAN+rVV10": -5.9, "r²SCAN": -6.3, "PBEsol": -5.2, "LDA": -4.9}, "no_field": "In LDA the band takes another way, or is too irregular for one.", "antipolar_shift_near_halfway_A": {"r²SCAN+rVV10": 0.38, "r²SCAN": 0.39, "PBEsol": 0.38, "LDA": 0.03}, "r²SCAN+rVV10": {"anions'_mean_travel_against_the_cations_A": 0.565, "effective_charge_of_an_anion_over_that_travel_e": -1.96, "images": {"charge_switched_uC_per_cm2": [0.0, 10.2, 21.5, 32.2, 42.0, 48.7, 52.5, 57.7, 64.7, 74.0, 84.5, 95.5, 105.7], "energy_meV_per_formula_unit": [0.0, 11.6, 38.6, 62.0, 70.6, 63.0, 54.7, 57.8, 60.8, 55.3, 35.7, 7.5, -5.9], "largest_force_left_eV_per_A": 0.06}}, "top": {"r²SCAN+rVV10": {"a_b_c_A": [5.528, 5.018, 5.139], "volume_per_cation_site_A3": 35.65, "by_element": {"Y": {"coordination": 5.9, "bond_A": 2.233, "bader_charge_e": 2.26}, "Hf": {"coordination": 5.8, "bond_A": 2.087, "bader_charge_e": 2.73}, "Nb": {"coordination": 5.3, "bond_A": 1.971, "bader_charge_e": 2.89}, "O": {"coordination": 2.8, "bond_A": 2.079, "bader_charge_e": -1.35}}, "mean_anion_shifts_from_fluorite_A": {"tetragonal_along_a": 0.478, "polar_along_c": 0.066, "antipolar_along_c": 0.303}}, "gap_eV": {"r²SCAN+rVV10": 3.96, "HSE06": 5.07}}}, "across the cation planes": {"motion": "The threefold oxygens go on through a plane of cations, by the Pbcm structure. That moves charge the opposite way to the other two routes.", "barrier_meV_per_formula_unit": {"r²SCAN+rVV10": 141.3, "r²SCAN": 152.5, "PBEsol": 142.6, "LDA": 141.7, "HSE06": 168.2}, "polarisation_uC_per_cm2": {"r²SCAN+rVV10": 67.5, "r²SCAN": 69.4, "PBEsol": 67.4, "LDA": 66.8}, "steepest_slope_as_a_field_there_and_back_MV_per_cm": {"r²SCAN+rVV10": [16.0, 16.5], "r²SCAN": [16.9, 17.2], "PBEsol": [16.9, 17.5], "LDA": [17.7, 18.3]}, "reversed_state's_energy_meV_per_formula_unit": {"r²SCAN+rVV10": 0.8, "r²SCAN": 0.8, "PBEsol": 0.7, "LDA": 0.7}, "r²SCAN+rVV10": {"anions'_mean_travel_against_the_cations_A": 0.698, "effective_charge_of_an_anion_over_that_travel_e": -2.03, "images": {"charge_switched_uC_per_cm2": [0.0, 8.1, 18.1, 31.6, 48.3, 67.2, 85.6, 101.9, 115.6, 126.6, 135.0], "energy_meV_per_formula_unit": [0.0, 8.7, 36.1, 81.1, 125.0, 141.1, 126.7, 87.5, 41.2, 10.1, 0.8], "largest_force_left_eV_per_A": 0.07}}, "top": {"r²SCAN+rVV10": {"a_b_c_A": [5.266, 4.982, 5.012], "volume_per_cation_site_A3": 32.88, "by_element": {"Y": {"coordination": 6.8, "bond_A": 2.275, "bader_charge_e": 2.24}, "Hf": {"coordination": 6.2, "bond_A": 2.117, "bader_charge_e": 2.72}, "Nb": {"coordination": 5.8, "bond_A": 2.009, "bader_charge_e": 2.85}, "O": {"coordination": 3.0, "bond_A": 2.1, "bader_charge_e": -1.34}}, "mean_anion_shifts_from_fluorite_A": {"tetragonal_along_a": 0.366, "polar_along_c": 0.624, "antipolar_along_c": 0.624}}, "gap_eV": {"r²SCAN+rVV10": 3.46, "HSE06": 4.55}}}}, "easiest_uniform_route": {"r²SCAN+rVV10": "with the layers changing roles or by the tetragonal structure (within 2 meV)", "r²SCAN": "with the layers changing roles", "note": "r²SCAN+rVV10 counts the second band with the layers changing roles. The other methods have only the first bands."}, "lowest_free_path_found": {"search": "PET-MAD relaxed 14 paths, towards 3 reversed states. The one that was kept, by its r²SCAN+rVV10 top, began as the route by the tetragonal structure, taken as a moving front. It has 2 high summits in PET-MAD, of which r²SCAN+rVV10 refined 1. No path began from the second, lower band with the layers changing roles, which might have led to a lower one.", "barrier_meV_per_formula_unit": {"r²SCAN+rVV10": 35.9, "r²SCAN": 32.0, "PBEsol": 35.0, "LDA": 36.1, "HSE06": 26.5}, "r²SCAN+rVV10": {"barrier_eV_per_cell": 1.15, "barrier_over_the_lowest_uniform_one": 0.74, "rows_of_oxygen_at_the_top": {"under a fifth of the way": 0, "on their way": 7, "over four fifths of the way": 1}}, "top": {"r²SCAN+rVV10": {"a_b_c_A": [5.239, 5.076, 5.081], "volume_per_cation_site_A3": 33.78, "by_element": {"Y": {"coordination": 7.2, "bond_A": 2.29, "bader_charge_e": 2.26}, "Hf": {"coordination": 6.5, "bond_A": 2.129, "bader_charge_e": 2.74}, "Nb": {"coordination": 5.1, "bond_A": 1.965, "bader_charge_e": 2.86}, "O": {"coordination": 3.1, "bond_A": 2.116, "bader_charge_e": -1.35}}, "mean_anion_shifts_from_fluorite_A": {"tetragonal_along_a": 0.3, "polar_along_c": -0.084, "antipolar_along_c": -0.083}}, "gap_eV": {"r²SCAN+rVV10": 3.56, "HSE06": 4.68}}}, "changes": {"from": "HfO2, stress-free", "the barrier to uniform reversal by the tetragonal structure, in meV per formula unit": {"r²SCAN+rVV10": -35.6, "r²SCAN": -37.8, "PBEsol": -31.4, "LDA": -29.4, "HSE06": -36.6, "methods_agree_on_the_sign": "yes"}, "the barrier to uniform reversal with the layers changing roles, in meV per formula unit": {"r²SCAN+rVV10": -22.3, "r²SCAN": -22.0, "PBEsol": -20.8, "HSE06": -23.1, "methods_agree_on_the_sign": "yes among these, but there is no value in LDA"}, "the barrier to uniform reversal across the cation planes, in meV per formula unit": {"r²SCAN+rVV10": -26.4, "r²SCAN": -29.5, "PBEsol": -27.9, "LDA": -24.5, "HSE06": -31.9, "methods_agree_on_the_sign": "yes"}, "the barrier on the lowest free path found, in meV per formula unit": {"methods_agree_on_the_sign": "yes", "note": "The two paths lead to different reversed states, by different routes, which the methods can rank differently."}, "the polarisation that reverses by the tetragonal structure, in μC/cm²": {"r²SCAN+rVV10": -0.3, "r²SCAN": -1.3, "PBEsol": -0.5, "LDA": -0.4, "methods_agree_on_the_sign": "too close to tell"}, "the polarisation that reverses across the cation planes, in μC/cm²": {"r²SCAN+rVV10": -0.7, "r²SCAN": 0.1, "PBEsol": -0.3, "LDA": -0.6, "methods_agree_on_the_sign": "too close to tell"}}, "r²SCAN+rVV10_structure_at_the_top_by_the_tetragonal_structure": {"cell_A": [[10.471, 0.0, 0.0], [0.0, 10.159, 0.0], [0.0, 0.0, 10.145]], "fractional_positions": {"Y": "0.9969 0.9976 0.0244; 0.5011 0.2482 0.2702; 0.5031 0.5035 0.5265; 0.7495 0.7513 0.0184", "Hf": "0.9920 0.0040 0.5247; 0.0012 0.2448 0.2758; 0.0116 0.2464 0.7776; 0.9983 0.4955 0.0275; 0.9995 0.5050 0.5237; 0.0024 0.7537 0.2752; 0.0116 0.7424 0.7775; 0.2585 0.9989 0.2720; 0.2536 0.0046 0.7775; 0.2420 0.2411 0.0295; 0.2433 0.2446 0.5275; 0.2604 0.5005 0.7779; 0.2456 0.7409 0.0312; 0.2395 0.7561 0.5263; 0.4988 0.0042 0.0230; 0.4943 0.0022 0.5229; 0.5013 0.2467 0.7720; 0.4958 0.5026 0.0260; 0.5064 0.7544 0.2737; 0.7570 0.0046 0.2741; 0.7597 0.0054 0.7788; 0.7442 0.2465 0.0277; 0.7403 0.2371 0.5303; 0.7454 0.7540 0.5207", "Nb": "0.2628 0.5027 0.2855; 0.5018 0.7513 0.7794; 0.7591 0.5072 0.2775; 0.7637 0.4979 0.7692", "O": "0.1449 0.1137 0.1533; 0.1009 0.1299 0.4027; 0.1459 0.1139 0.6454; 0.1150 0.1238 0.8928; 0.0835 0.3481 0.1260; 0.1633 0.3763 0.3816; 0.0909 0.3616 0.6303; 0.1650 0.3661 0.8850; 0.1612 0.5961 0.1489; 0.1027 0.6248 0.3972; 0.1543 0.6163 0.6486; 0.1039 0.6179 0.9046; 0.1059 0.8466 0.1388; 0.1524 0.8761 0.3892; 0.0846 0.8608 0.6325; 0.1611 0.8618 0.8833; 0.3878 0.1239 0.1414; 0.3499 0.1249 0.4032; 0.3957 0.1332 0.6478; 0.3577 0.1268 0.8983; 0.3337 0.3917 0.1339; 0.3994 0.3980 0.3758; 0.3419 0.3817 0.6382; 0.4166 0.3878 0.8815; 0.4037 0.6316 0.1496; 0.3448 0.6382 0.3926; 0.4012 0.6456 0.6579; 0.3530 0.6300 0.9002; 0.3480 0.8817 0.1322; 0.4057 0.8836 0.3837; 0.3344 0.8953 0.6292; 0.4082 0.8792 0.8778; 0.6453 0.1061 0.1409; 0.6099 0.1265 0.4075; 0.6427 0.1021 0.6479; 0.6062 0.1351 0.8997; 0.5897 0.3537 0.1108; 0.6719 0.3804 0.3837; 0.6030 0.3486 0.6374; 0.6728 0.3841 0.8797; 0.6529 0.5986 0.1505; 0.6113 0.6345 0.3930; 0.6654 0.6119 0.6542; 0.5927 0.6317 0.8936; 0.5922 0.8610 0.1313; 0.6533 0.8775 0.3869; 0.5765 0.8415 0.6260; 0.6439 0.8800 0.8729; 0.8839 0.1445 0.1527; 0.8558 0.1264 0.4012; 0.8953 0.1425 0.6470; 0.8565 0.1311 0.8973; 0.8329 0.3956 0.1377; 0.9163 0.3893 0.3808; 0.8432 0.3956 0.6336; 0.9149 0.3773 0.8866; 0.9083 0.6253 0.1536; 0.8500 0.6245 0.3976; 0.9062 0.6418 0.6399; 0.8556 0.6114 0.8875; 0.8539 0.8839 0.1502; 0.9035 0.8758 0.3929; 0.8290 0.9028 0.6219; 0.8981 0.8712 0.8721"}}, "notes_on_the_results": {"doubts": ["In LDA the band with the layers changing roles settled on another way than in r²SCAN+rVV10, so its top (50.3 meV per formula unit) isn't counted as this route's barrier."]}, "run_times": ["tighter r²SCAN+rVV10 relaxations of the phases in our DFT code, 15 runs (96 atoms): 56 to 207 s each on 8 vCPUs (AMD EPYC, Intel Xeon).", "one route's r²SCAN+rVV10 relaxations and elastic bands in our DFT code, with starts and steps from PET-MAD, 5 runs (96 atoms): 670 to 1,521 s each on 8 vCPUs (AMD EPYC, Intel Xeon).", "a search for paths with PET-MAD, and its r²SCAN+rVV10 saddles in our DFT code, 2 runs (96 atoms): 1,488 to 2,108 s each on 16 vCPUs (AMD EPYC).", "r²SCAN+rVV10 single points in our DFT code, with a search for lower electronic states and Bader charges (96 atoms): 871 s on 16 vCPUs (AMD EPYC).", "the phases, bands and saddle relaxed again in r²SCAN, in our DFT code, with steps from PET-MAD (96 atoms): 2,279 s on 8 vCPUs (AMD EPYC).", "tighter r²SCAN relaxations of the phases in our DFT code (96 atoms): 711 s on 8 vCPUs (Intel Xeon).", "r²SCAN single points in our DFT code, with a search for lower electronic states (96 atoms): 546 s on 16 vCPUs (AMD EPYC).", "the phases, bands and saddle relaxed again in PBEsol, in our DFT code, with steps from PET-MAD (96 atoms): 1,812 s on 8 vCPUs (AMD EPYC).", "tighter PBEsol relaxations of the phases in our DFT code (96 atoms): 592 s on 8 vCPUs (Intel Xeon).", "PBEsol single points in our DFT code, with a search for lower electronic states (96 atoms): 136 s on 16 vCPUs (AMD EPYC).", "the phases, bands and saddle relaxed again in LDA, in our DFT code, with steps from PET-MAD (96 atoms): 3,545 s on 8 vCPUs (AMD EPYC).", "tighter LDA relaxations of the phases in our DFT code (96 atoms): 156 s on 8 vCPUs (AMD EPYC).", "LDA single points in our DFT code, with a search for lower electronic states (96 atoms): 106 s on 16 vCPUs (AMD EPYC).", "HSE06 single points in our DFT code, with a search for lower electronic states (96 atoms): 83 s on one H200.", "r²SCAN+rVV10 single points in our DFT code, with a search for lower electronic states and Berry phases (96 atoms): 1,414 s on 16 vCPUs (AMD EPYC).", "r²SCAN single points in our DFT code, with a search for lower electronic states and Berry phases (96 atoms): 1,852 s on 16 vCPUs (AMD EPYC).", "PBEsol single points in our DFT code, with a search for lower electronic states and Berry phases (96 atoms): 535 s on 16 vCPUs (AMD EPYC).", "LDA single points in our DFT code, with a search for lower electronic states and Berry phases (96 atoms): 720 s on 16 vCPUs (AMD EPYC).", "r²SCAN+rVV10 single points in our DFT code, with a search for lower electronic states, 3 runs (96 atoms): 177 to 277 s each on 16 vCPUs (AMD EPYC).", "HSE06 single points in our DFT code, with a search for lower electronic states (96 atoms): 82 s on one H100."]}